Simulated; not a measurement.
{"what": "Modifying a surface, as before an etch: added Cl, on a rearranged form of bare β-Si₃N₄(0001)", "coverage": "18 Cl atoms in the cell, which is 12.0 per nm², or 6 for each (1×1) cell of the unreconstructed face", "series": "The coverage changes, through 4, 6, 8, 14 and 18 in the cell.", "method": "Plane-wave PAW DFT in our DFT code, with a smooth cutoff centred on 570 eV, a Γ-centred 2×2 mesh, a dipole correction, and Gaussian smearing of 0.02 eV, extrapolated to zero. Slabs and gases were relaxed in r²SCAN+rVV10. RPBE, rev-vdW-DF2 and HSE06 are single points on the r²SCAN+rVV10 structures and lattice, and of those only rev-vdW-DF2 has dispersion. The cell keeps the untreated lattice, so a modified layer can be strained. Energies have no zero-point, thermal or spin–orbit terms, and none is a barrier. Each slab's energy had a search for lower electronic states, spin-polarised ones included (a lighter one in HSE06). Each gas is the lowest of a few shapes, in each functional's own lowest spin, which needn't be the measured ground state.", "starting_surface": "H₁₈N₆₀Si₄₅, over 149.9 Å². The slab was cut from the bulk crystal, with five atomic planes. Its lowest layers are held at the bulk's places, and their cut bonds are capped with H. Its top was annealed with the learned potential PET-MAD-S 1.6, and r²SCAN+rVV10 then chose among several forms. This is the cleaved face, whose threefold Si and twofold N atoms have states in the gap. The crystal's own narrow channels run straight through the slab, to its held back. All that, and any count in its name, describes the surface as it was first made. A further search with nothing added, on learned potentials and then in DFT, found a rearranged form, which is the start here. Its energy against the first, in eV a cell, is -1.51 in r²SCAN+rVV10, -1.93 in RPBE and -1.71 in rev-vdW-DF2. Back bonds broken: 3 Si–N. New ones: 9 Si–N. Pairs of tetrahedra that share an edge, which may be unusually reactive: 9, against 0 at first. Atoms other than H, N, O, S and halogens that lie over 1.2 Å from the first places that they best match: 3 Si (up to 2.2 Å). A real surface needn't have this form.", "search": "Basin hopping with short anneals, on the learned potentials PET-MAD-XS and PET-MAD-S (1.6), which have no spin, tried 20,475 structures, with the added atoms on the surface, in its bonds and beneath it. From the lowest, 400 more were tried on another learned potential. The lowest from a search that began on the surface as it was first made was a start and a candidate too. The surface's own atoms could move, but none was added or lost. A structure didn't count if a molecule had come off, if two like added atoms had bonded, if one lay among the held atoms, or if it stood over 6 Å above the starting top. DFT calculated 19 of them and relaxed 9, with PET-MAD-S choosing the optimiser's steps. DFT ranked them without spin, apart from the few that had a search for lower states, and then tried 2 of the others again with spin. The lowest in this cell needn't be the real surface's form, nor one that it can reach.", "known_errors": "This surface's values haven't been checked against measurements. On elemental metals, r²SCAN+rVV10 overbound 14 measured adatoms by a mean 12% of their bonds (0.41 eV), and RPBE erred by 5%. Against nine measured enthalpies of reactions among main-group gases, the bare electronic energies were off by a mean 2% (0.16 eV) in r²SCAN+rVV10, 8% in RPBE, 5% in rev-vdW-DF2 and 2% in HSE06. Against four of tungsten's fluorides, which also lack spin–orbit coupling, r²SCAN+rVV10 overbound by a mean 7% (0.9 eV). Removal energies haven't been checked against measurements, and aren't etch rates. They can jump by several eV between coverages, with how well the hole heals. Of about 1,600 whose remaining atoms another calculation also reached, a fifth were over 10% lower with the rest in its lowest known form. RPBE's removal energies can be far below the others'. In one test each on Si, TiN and HfO₂, relaxing the slabs in RPBE at its own volume raised them by 1, 5 and 19% (up to 0.65 eV), which closed under a fifth of that difference. A second search, twice as hard and from another seed, ended over 0.05 eV a cell above or below the first in 3 of 78 plain overlayers, and in 33 of 76 rebuilt layers. Those 33 differed by a median 3% of the mean reaction energy (0.04 eV), and four by over 10%. On the same structures and one k-point, VASP differed from our DFT code by a mean 0.7% in both 173 reaction energies (0.01 eV) and 100 removal energies (0.03 eV). Lower structures can still have been missed. A rebuilt layer's shift of levels depends on the structure that its search ended in, which all the methods share. In 76 such layers a second search moved it by a mean 22% (0.24 eV) in r²SCAN+rVV10, and by up to 2 eV, with a change of sign. It moved 78 plain overlayers' shifts by a mean 4%, and seven of those by 0.05 to 0.5 eV.", "lowest_structure_in_r²SCAN+rVV10": "Back bonds broken in the cell: 24. Added atoms that lie beneath a neighbour: 0. Atoms other than H, N, O, S and halogens that lie over 1.2 Å from the starting places that they best match: 9 Si (up to 4.7 Å; 6 lifted by over 1.5 Å, and at most 3.3). With so many moved, another matching of the atoms could give far fewer broken and new bonds. New bonds among the surface's own atoms: 9 Si–N and 6 N–N. These changes count from the rearranged start. Of the back bonds of the surface as it was first made it breaks fewer (23), so some may only undo that rearrangement. Formed, and still on the surface: 3 N₃.", "reaction_energies_eV (negative is downhill)": [{"reaction": "1/2 Cl₂(g) → Cl(surface)", "mean_from_the_starting_surface": {"r²SCAN+rVV10": -1.57, "RPBE": -1.2, "rev-vdW-DF2": -1.43, "HSE06": -1.39}, "methods_on_its_sign": "they agree", "mean_from_14_to_18_in_the_cell": {"r²SCAN+rVV10": -0.87, "RPBE": -1.08, "rev-vdW-DF2": -0.86, "HSE06": -0.89}}, {"reaction": "Cl(g) → Cl(surface)", "mean_from_the_starting_surface": {"r²SCAN+rVV10": -2.88, "RPBE": -2.49, "rev-vdW-DF2": -2.84, "HSE06": -2.69}, "methods_on_its_sign": "they agree"}, {"reaction": "HCl(g) → Cl(surface) + 1/2 H₂(g)", "mean_from_the_starting_surface": {"r²SCAN+rVV10": -0.61, "RPBE": -0.29, "rev-vdW-DF2": -0.57, "HSE06": -0.41}, "methods_on_its_sign": "they agree"}], "taking_off_an_atom": {"about": "The energy to take one atom of the surface into the gas, alone or with ligands from within 5 Å. PET-MAD-S ranked up to 12 unlike atoms that have enough within that reach, mostly with only their own and the nearest others, and DFT relaxed what the easiest of those left behind. That had no further search, so each value is an upper bound on its reaction's energy in this cell. A lone atom was taken from a modified site. Bonds and moves are net changes, since a like atom can drop into the hole. Only these products were tried.", "from_this_surface": [{"leaves_as": "SiCl₄(g)", "its_unpaired_electrons_in_r²SCAN+rVV10": 0, "energy_eV": {"r²SCAN+rVV10": 3.6, "RPBE": 1.86, "rev-vdW-DF2": 3.32, "HSE06": 2.82}, "methods_on_the_sign": "they agree", "bonds_cut": {"Si–N": 1, "Si–Cl": 1}, "its_ligands": "It had 3 of its 4 ligands, and took 1 from other atoms.", "atoms_tried": 6, "largest_move_of_the_rest_Å": 1.21}]}, "the_modified_layer": {"about": "All in r²SCAN+rVV10, as means over each group. For the surface's own atoms, two numbers are the values before and after the modification. Bonds are judged by distance. A back bond joins two of the starting surface's atoms, other than H and terminal groups, and counts as broken once it's 25% longer or another atom has gone into it. ICOHP (more negative for a stronger covalent bond, and not a bond energy) and the bond order ICOBI come from our DFT code's own, still provisional projection, and compare only between bonds of the same elements. Bader's charges are left out where their basins are in doubt. Löwdin's depend on the projection, and show only trends.", "added_atoms": [{"atoms": "18 Cl, bonded to 1 Si", "height_over_those_Å": 0.86, "Bader_charge_e": -0.77, "Löwdin_charge_e": -0.2, "Cl–Si": {"length_Å": 2.025, "ICOHP_eV": -7.86, "ICOBI": 0.91}}], "lowest_and_highest_added_atom_over_the_starting_top_Å": [-0.2, 4.1], "mean_distance_to_the_nearest_like_added_atom_Å": {"Cl": 3.26}, "the_surface's_atoms": [{"atoms": "3 Si, bonded to 1 Cl of the added atoms", "rise_Å": -0.06, "Bader_charge_e": [3.18, 3.15], "change_of_Löwdin_charge_e": -0.1, "back_bonds_an_atom": {"before": 4.0, "kept": 2.0, "broken": 2.0, "new": {"N": 1.0}}, "kept_back_bonds": {"to": "N", "length_Å": [1.774, 1.732], "ICOHP_eV": [-7.75, -8.14], "ICOBI": [0.786, 0.804]}}, {"atoms": "3 lifted Si, bonded to 2 Cl of the added atoms", "rise_Å": 1.61, "Bader_charge_e": [3.14, 3.12], "change_of_Löwdin_charge_e": -0.15, "back_bonds_an_atom": {"before": 4.0, "kept": 2.0, "broken": 2.0}, "kept_back_bonds": {"to": "N", "length_Å": [1.814, 1.728], "ICOHP_eV": [-6.85, -7.31], "ICOBI": [0.707, 0.748]}}, {"atoms": "3 lifted Si, bonded to 3 Cl of the added atoms", "rise_Å": 3.24, "Bader_charge_e": [3.05, 3.09], "change_of_Löwdin_charge_e": -0.25, "back_bonds_an_atom": {"before": 3.0, "kept": 0.0, "broken": 3.0, "new": {"N": 1.0}}}], "broken_back_bonds_in_the_cell": 24}, "levels_eV": {"about": "The edges are the highest filled and lowest empty levels on the mesh, from the vacuum over the top face. The whole slab's are often states of its untreated back, so the upper half's take only levels with a third or more of their weight above about the starting slab's middle, and can jump by 1 eV or more as a level crosses that share. They are a thin slab's, which may be surface states, and aren't the bulk's ionisation energy or electron affinity.", "edges": {"r²SCAN+rVV10": {"before": {"whole_slab": [-6.38, -3.11], "upper_half": [-6.38, -3.11]}, "after": {"whole_slab": [-6.46, -3.89], "upper_half": [-6.46, -3.89]}}, "HSE06": {"before": {"whole_slab": [-6.97, -2.82], "upper_half": [-6.97, -2.82]}, "after": {"whole_slab": [-7.18, -3.4], "upper_half": [-7.18, -3.4]}}}, "rise_of_the_vacuum_level_over_the_held_atoms'_potential": {"r²SCAN+rVV10": 0.52, "RPBE": 0.53, "rev-vdW-DF2": 0.45, "HSE06": 0.56}}, "other_structures": {"others_that_r²SCAN+rVV10_relaxed_to_within_0.01_to_0.2_eV_a_cell": 0}, "structure": {"about": "Relaxed in r²SCAN+rVV10, in Cartesian Å, and without its 60 deepest atoms.", "cell": [[13.158, 0.0, 0.0], [-6.579, 11.395, 0.0], [0.0, 0.0, 27.0]], "added": ["Cl 7.56 4.86 13.59", "Cl 1.16 9.27 13.58", "Cl 1.45 2.16 13.51", "Cl -4.63 10.43 12.58", "Cl -2.74 5.94 12.54", "Cl 4.10 8.64 12.35", "Cl 1.78 6.29 12.30", "Cl 4.30 1.28 12.25", "Cl 9.53 2.79 11.95", "Cl 11.96 0.78 11.67", "Cl -1.56 9.27 11.48", "Cl 4.99 5.36 11.45", "Cl -0.32 3.91 10.99", "Cl 6.97 7.95 10.90", "Cl 7.12 0.37 10.84", "Cl 4.37 10.20 9.31", "Cl -2.19 6.43 9.31", "Cl 4.40 2.66 9.29"], "others": ["Si 2.32 0.97 12.10", "Si 2.14 8.28 12.09", "Si 8.89 4.70 12.06", "N 1.52 8.85 10.60", "N 8.10 5.10 10.60", "N 1.63 1.37 10.59", "Si -0.01 1.98 10.54", "Si 0.10 9.83 10.48", "Si 6.63 6.01 10.47", "Si 1.51 0.94 8.90", "Si 1.47 8.50 8.89", "Si 8.06 4.73 8.89", "N -0.06 1.70 8.85", "N -0.01 9.42 8.81", "N 6.56 5.62 8.80", "N -4.82 10.58 8.63", "N 1.75 6.76 8.62", "N 8.32 2.98 8.60", "N 0.53 6.11 8.54", "N 7.10 9.96 8.52", "N 7.08 2.39 8.50", "N -2.12 3.68 7.80", "N -2.12 11.30 7.80", "N 4.45 7.49 7.79", "Si -1.06 2.29 7.60", "Si -2.42 5.35 7.59", "Si 4.17 1.58 7.59", "Si 4.14 9.16 7.59", "N 0.24 5.35 7.58", "Si -1.06 9.93 7.58", "N 6.82 9.19 7.58", "Si 5.52 6.12 7.57", "N 6.79 1.60 7.56", "N 2.37 1.51 7.52", "N 8.95 5.29 7.52", "N 2.36 9.07 7.52", "Si -3.50 10.31 7.48", "Si 9.66 2.70 7.47", "Si 3.08 6.50 7.47", "N 10.69 1.30 7.40", "N -2.45 8.92 7.40", "N 4.12 5.11 7.39", "Si 1.58 2.20 6.13", "Si 1.58 9.79 6.13", "Si 8.16 6.00 6.13", "N -0.16 2.33 6.12", "N -2.03 6.23 6.12", "N 4.53 10.03 6.11", "N 8.74 7.60 6.11", "N 8.73 0.00 6.11", "N -0.16 9.93 6.11", "N 4.54 2.43 6.11", "N 6.42 6.14 6.10", "N 2.15 3.80 6.10", "Si -2.71 7.84 6.10", "Si 10.43 0.24 6.09", "Si 3.86 4.04 6.09", "Si 7.73 8.97 6.07", "Si 7.72 1.37 6.07", "Si 1.14 5.17 6.07", "N -4.38 10.32 6.01", "N 2.19 6.52 6.01", "N 8.77 2.72 6.01"]}, "run_times": ["r²SCAN+rVV10 relaxation of the starting surface in our DFT code, with other functionals' single points, 2 runs (123 atoms): 472 to 1,099 s each on 16 vCPUs (AMD EPYC, Intel Xeon).", "r²SCAN+rVV10 relaxations of a gas in our DFT code, with other functionals' single points, 5 runs (1 to 5 atoms): 29 to 291 s each on 8 vCPUs (AMD EPYC).", "relaxations with the treatment undone, on the learned potential PET-MAD-S (1.6): 60 s on 16 vCPUs (Intel Xeon).", "HSE06 single points in our DFT code, from r²SCAN+rVV10's states, 2 runs (123 to 141 atoms): 32 to 58 s each on one H100.", "basin hopping on the learned potentials PET-MAD-XS and PET-MAD-S (1.6), 3 runs (141 atoms): 3,674 to 4,508 s each on 16 vCPUs (Intel Xeon).", "random changes to structures, with no calculation, 2 runs: 11 to 12 s each on 4 vCPUs (AMD EPYC).", "relaxations with a learned potential, and not DFT, 2 runs (141 atoms): 20 to 33 s each on one shared H100.", "r²SCAN+rVV10 relaxations of a coverage's candidates in our DFT code, with other functionals' single points, 2 runs (141 atoms): 1,159 to 1,967 s each on 16 vCPUs (AMD EPYC, Intel Xeon 6975P-C).", "r²SCAN+rVV10 relaxations of the surfaces that products leave behind, in our DFT code, with other functionals' single points (136 atoms): 1,090 s on 16 vCPUs (AMD EPYC)."]}